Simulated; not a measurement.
{"formula": "Bi3TaO7", "space_group": "P-1", "property": "point defect", "of": {"defect": "interstitial H"}, "method": {"name": "r²SCAN supercell at one k-point, searched from several starting structures in PBEsol, corrected for its size, and set against HSE06's band edges", "program": "VASP 6.6.1, with our DFT code for the band edges and the permittivity, and pydefect 0.10.1 for the correction", "known_error": "Hydrogen's levels were 0.07 eV from measured ones on average in eight semiconductors, though in wide gaps it came out deep where a shallow state is also seen; formation energies were 0.5 eV off for Schottky and Frenkel pairs, nearly all in halides, and a like calculation of neutral oxygen vacancies was 0.8 eV off."}, "notes": ["Charges from +1 to −3 were calculated, in a supercell of 66 atoms whose images lie 10.0 Å apart. There, at one mean-value k-point, away from Γ, VASP relaxed 17 defect structures with PBEsol, and then, with r²SCAN, the best at each charge that the defect held. A relaxation stops, often at its first step in the second functional, once it is predicted to gain under 4 meV more in the first or 8 meV in the second, and that gain is counted. One that runs out of steps may have up to 50 meV left. The size correction (after Kumagai and Oba) uses a static permittivity of 40 to 120 by axis.", "A charge more negative than −1 would be unusual for this defect, and isn't counted. Its last electrons may be trapped on the host's atoms beside it. Whether a charge more negative than −1 is stable isn't known, since that turns on an energy that this method can't give.", "Only its likeliest places were calculated, so a lower one may have been missed. Only the nearest neighbours are listed, so longer bonds may be left out. In such a compound of Bi and Ta, HSE06's gap may be too wide as well as too narrow, and the levels' depths err with it. The edges' error also passes into the formation energies of charged states, and of those with a shallow or localised carrier.", "The remaining notes are on the crystal's structure and ground state.", "With spin–orbit coupling a gap in r²SCAN is usually too narrow, so it needn't be nearer the real one than the gap without."], "caution": "Some of these results are doubtful; see the notes after them.", "values": {"host_band_gap_eV": 3.73, "stable_charges": [1, -1], "further_charges_may_be_stable": true, "transition_levels": [{"charges": "+1/-1", "above_valence_band_eV": 2.72, "below_conduction_band_eV": 1.01}], "formation_energy_with_fermi_level_at_valence_band_top_eV": {"+1": -1.36, "-1": 4.08}, "formation_energy_with_fermi_level_in_mid_gap_eV": 0.5, "growth_for_these_energies": {"favours_the_defect": "most", "chemical_potentials_from_elements_at_0_K_eV": {"H": -0.71}, "in_equilibrium_with": ["H₂ gas at 1000 K and 1 bar"]}}, "structure": {"cell": {"a": 6.668, "b": 6.979, "c": 7.626, "alpha": 73.2, "beta": 88.99, "gamma": 75.71}, "sites": [["Bi", "2i", 0.2596, 0.4903, 0.3798], ["Bi", "2i", 0.267, 0.5361, 0.8718], ["Bi", "2i", 0.4866, 0.0135, 0.7562], ["Ta", "1a", 0, 0, 0], ["Ta", "1b", 0, 0, 0.5], ["O", "2i", 0.0894, 0.9333, 0.7672], ["O", "2i", 0.1055, 0.6987, 0.1249], ["O", "2i", 0.1008, 0.6979, 0.5294], ["O", "2i", 0.2748, 0.0418, 0.4347], ["O", "2i", 0.2743, 0.0522, 0.0319], ["O", "2i", 0.4734, 0.3346, 0.1298], ["O", "2i", 0.4743, 0.3807, 0.689]], "relaxed_in": "r²SCAN", "starting_structure": "a guess, made by putting other elements into another crystal's structure, and relaxing or resizing it with learned potentials"}, "ground_state": {"method": "r²SCAN", "program": "our DFT code", "energy_above_hull_meV_per_atom": 0, "magnetic_order": "none"}, "notes_on_the_results": {"notes": ["Aligned by the mean electrostatic potential, HSE06's valence-band top lies 0.49 eV below r²SCAN's, and its conduction-band bottom 0.25 eV above r²SCAN's, whose gap is 2.98 eV with the supercell's settings. These values leave out spin–orbit coupling, which narrows the ground state's gap by 0.37 eV. Unless it is said below, a deep level stays put while those edges move, so its depth changes by that edge's shift.", "The level (+1/−1) takes more than one electron at once (negative U), and there the charge 0 lies 0.50 eV higher with its electron self-trapped (and its self-interaction taken out).", "At a charge of +1, it has 1 O at 0.99 Å. At a charge of −1, it has 3 Bi at 2.15 to 2.43 Å and 2 O at 2.46 Å. At a charge of −3, it has 3 Bi at 1.98 to 2.42 Å, and one Bi atom has moved 0.8 Å off its site.", "The following capture's numbers are only for information, and aren't settled, since the energy of one of its two charges isn't. At a charge of −3 the defect can capture a hole from the valence-band top, which frees 2.96 eV. The atoms then move, by 7.7 amu^½ Å in mass-weighted distance, and give 0.98 eV to phonons, so the emission peaks at 1.98 eV. Of that relaxation, 0.29 eV is the correction for the cell's size, mostly for the ions' polarisation beyond it. The motion and its forces are only those within the cell. By the forces that set off that motion, the phonons' mean energy is 38 meV, and so the Huang–Rhys factor is 26. That makes the band 0.46 eV wide at half its height in the cold, and 0.57 eV at 300 K. The two states' parabolas cross 0.99 eV up, which is the classical barrier to capture without light. Any error in HSE06's gap passes into these energies. This capture is at the level (−2/−3), 2.96 eV above the valence-band top and 0.77 eV below the conduction-band bottom. That isn't among the levels above, since the state at a charge of −2 misses being stable by 0.19 eV where it comes nearest. In that state, with one unpaired electron and 60% of the atoms' spin on one Bi, it has 3 Bi at 2.09 to 2.44 Å and 2 O at 2.52 Å.", "These numbers aren't settled, and are only for information. With the Fermi level at the valence-band top, the formation energy came out at 7.41 eV at a charge of −2 and 10.37 eV at −3. Counted from the valence-band top, the runs put the level (−1/−3) at 3.15 eV.", "With the Fermi level at the valence-band top, the formation energy is 1.86 eV at a charge of 0. By these runs that charge is never stable.", "H₂ is taken as no richer than at 1000 K and 1 bar, and all else is at 0 K. Steam and hydrogen's other gaseous compounds are counted only as solids at 0 K, so in a crystal that hydrogen reduces easily the true formation energy is higher. With the Fermi level less than 1.36 eV above the valence-band top its energy is below zero, so it would form until it had pushed the Fermi level back.", "The remaining notes are on the crystal's structure and ground state.", "Learned potentials relaxed some other structures of this formula and put them higher, and DFT didn't calculate them, so one may still be lower.", "Without spin–orbit coupling, a wide gap in r²SCAN of an oxide of Bi is typically within about 10% of the measured edge of absorption."]}, "run_times": {"this_property": ["Our DFT code, r²SCAN single point (22 atoms, 36 k-points): 19 s on 4 vCPUs (AMD EPYC).", "Our DFT code, HSE06 single point with band energies (22 atoms, 18 k-points, bands at 5 k-points): 1.8 min on 16 vCPUs (AMD EPYC).", "Our DFT code, r²SCAN single point with band energies (22 atoms, 75 k-points, bands at 4 k-points): 15 s on 16 vCPUs (Intel Xeon).", "Our DFT code, r²SCAN DFPT Γ-point phonons, permittivity and Born charges with their ground state (22 atoms, 36 k-points, further k-points of its own for the field's response): 92 s on 16 vCPUs (AMD EPYC).", "Our DFT code, r²SCAN DFPT Γ-point phonons with their ground state (22 atoms, 120 k-points): 3.4 min on 16 vCPUs (AMD EPYC).", "pydefect, finite-size charge corrections, 30 runs: 2 to 4 s each on 4 vCPUs, summing to 83 s.", "Its runs, timed or not, include those on the perfect crystal, and any on an element, but not those behind its hull of competing phases."]}}